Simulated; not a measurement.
{"formula": "Cu3AsSe4", "space_group": "Pmn2_1", "property": "relaxed structure and formation energy", "method": {"name": "r²SCAN", "program": "dft", "known_error": "On compounds other than oxides and halides in our tests, it missed measured formation enthalpies by 0.06 eV per atom and volumes by 1.6% on average. Its competing phases and elements may have used any of our builds. Put on one zero, their energies agreed within 0.13 meV per atom in nine of ten, but about one magnetic run in fifty ended in another state."}, "notes": ["A learned potential took the relaxation's first steps, and DFT finished it. No distortion of lower symmetry was looked for, except any that an order of spins or orbitals brings, so the crystal may be unstable against one.", "The hull is built from a list of measured and predicted phases of these elements, in the same method. Most of those were relaxed by a learned potential and then loosely by DFT, which in a few left the potential's cell as it was.", "In our tests the cohesive energies of 22 transition metals missed by 0.4 eV per atom on average, and a compound carries its elements' errors in proportion.", "The states at the Fermi level are averaged over about 0.1 eV.", "A label such as Cu1 counts that element's sites, in the structure's order.", "The formation energy is relative to fcc Cu, black As (not its usual form) and trigonal Se.", "r²SCAN puts Cu's and Ag's filled d levels too high, so such a compound's gap is typically 0.6 to 1.1 eV too narrow, and can close."], "structure": {"cell": {"a": 7.813, "b": 6.764, "c": 6.46}, "sites": [["Cu", "2a", 0, 0.1611, 0], ["Cu", "4b", 0.2488, 0.3274, 0.493], ["As", "2a", 0, 0.8319, 0.4982], ["Se", "2a", 0, 0.1662, 0.6277], ["Se", "2a", 0, 0.8267, 0.1218], ["Se", "4b", 0.2468, 0.3404, 0.1235]], "relaxed_in": "r²SCAN", "before_relaxation": {"source": "a calculated one from the Open Quantum Materials Database", "space_group": "Pmn2_1", "cell": {"a": 7.87, "b": 6.81, "c": 6.519}, "sites": [["Cu", "2a", 0, 0.1605, 0], ["Cu", "4b", 0.2478, 0.3274, 0.493], ["As", "2a", 0, 0.8313, 0.4979], ["Se", "2a", 0, 0.1682, 0.6292], ["Se", "2a", 0, 0.8263, 0.1184], ["Se", "4b", 0.2443, 0.3412, 0.1242]]}}, "values": {"formation_energy_eV_per_atom": -0.186, "energy_above_hull_meV_per_atom": 8, "cohesive_energy_eV_per_atom": 3.27, "band_gap_eV": 0.0, "states_at_fermi_level_per_eV_per_atom": 0.17, "unenhanced_sommerfeld_coefficient_mJ_per_K2_per_mol_of_atoms": 0.41, "density_g_per_cm3": 5.66, "volume_Å3_per_atom": 21.34, "magnetic_order": "none", "dimensions_of_bonding": 3, "is_polar": true, "nearest_neighbours_Å": {"Cu–Se": 2.37, "As–Se": 2.41}, "neighbours": {"Cu1": "4 Se (1 at 2.39 and 3 at 2.41 Å) [CuSe₄ tetrahedron]", "Cu2": "4 Se (1 at 2.37, 2 at 2.39 and 1 at 2.40 Å) [CuSe₄ tetrahedron]", "As": "4 Se (1 at 2.41 and 3 at 2.43 Å) [AsSe₄ tetrahedron]", "Se1": "3 Cu (2 at 2.39 and 1 at 2.41 Å) and 1 As at 2.41 Å", "Se2": "3 Cu (2 at 2.37 and 1 at 2.39 Å) and 1 As at 2.43 Å", "Se3": "3 Cu (1 at 2.39, 1 at 2.40 and 1 at 2.41 Å) and 1 As at 2.43 Å"}, "shortest_distances_of_other_pairs_Å": {"Cu–Cu": 3.84}, "lowest_mixture_of_other_formulas": [{"formula": "CuSe", "space_group": "P-3m1", "share_of_atoms": 0.667, "formation_energy_eV_per_atom": -0.203, "structure_is_from": "our own calculations"}, {"formula": "As2Se3", "space_group": "P2_1/c", "share_of_atoms": 0.208, "formation_energy_eV_per_atom": -0.141, "structure_is_from": "the Materials Project"}, {"formula": "CuAsSe", "space_group": "Pnma", "share_of_atoms": 0.125, "formation_energy_eV_per_atom": -0.172, "structure_is_from": "the Materials Project"}], "energy_above_that_mixture_meV_per_atom": 1}, "measured": ["Measured on Cu3AsSe4 (I-42m): band gap 0.88 eV (298 K).", "Measured on Cu3AsSe4 (sphalerite): density 5.61 g/cm³ (experimental).", "Measured on Cu3AsSe4 (I-42m): formation enthalpy -157.2 kJ/mol (298 K, EMF)."], "notes_on_the_results": {"notes": ["Through its 4 Se, each Cu shares corners with 8 Cu (Cu–Se–Cu 107 to 113°) and 4 As. Through its 4 Se, As shares corners with 12 Cu.", "The crystal lies 8 meV per atom above another structure of this formula, one from the Materials Project in space group I-42m. That structure has a formation energy of −0.194 eV per atom and 21.4 Å³ per atom, and is listed with 8 atoms in its primitive cell. On its own mesh of k-points, that structure's gap is zero in r²SCAN. The Materials Project or the COD lists a sample in that space group.", "The CuAsSe in the mixture lies 3 meV per atom below a measured form, which is in space group Pbcn (COD 1528199).", "The relaxed crystal is itself among the listed phases, one built by analogy with a form of Cu₃PSe₄.", "No lower state came from starting with parallel spins.", "It has no gap, as the valence and conduction bands overlap, by at least 0.27 eV."]}, "run_times": {"relaxation_and_ground_state": ["The learned potential PET-MAD, first guess at the structure, which DFT may not use (16 atoms): 12 s on 4 vCPUs (AMD EPYC).", "r²SCAN single point, 2 runs (16 atoms): 41 s (36 k-points, spin-polarised) and 42 s (96 k-points, light settings) on 4 vCPUs (AMD EPYC).", "r²SCAN single point, 3 runs (16 atoms): from 19 s (96 k-points, spin-polarised, light settings) to 33 s (256 k-points) on 16 vCPUs (AMD EPYC), summing to 71 s.", "r²SCAN relaxation (16 atoms, 120 k-points, 5 steps): 30 s on 16 vCPUs (AMD EPYC).", "r²SCAN single point with band energies, 4 runs (16 atoms, 150 k-points): from 19 s (bands at 8 k-points) to 1.8 min (bands at 410 k-points) on 16 vCPUs (AMD EPYC), summing to 3.2 min.", "Together these used 84 vCPU-minutes."]}}